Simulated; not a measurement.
{"formula": "Hf2Co3Zn2", "space_group": "C2/m", "property": "plasma frequency and Fermi velocity", "method": {"name": "r²SCAN", "program": "The DFT code and BoltzTraP2 26.3.1", "known_error": "In our tests on 28 metals, its plasma frequencies missed the measured ones by 13% in the median and were mostly too high, most of all in the magnets Fe and FeSn, at 1.7 and 2.6 times the measured."}, "notes": ["BoltzTraP2 interpolated the bands from 544 irreducible k-points. The sums over the Fermi surface are at 300 K, without spin–orbit coupling. The plasma frequency is Drude's, unscreened. All electrons are taken to have one mean free path λ, which isn't calculated. Correlations that make electrons heavier are left out.", "These are the figures of the magnetic order that is given, and can change much with that order.", "The remaining notes are on the crystal's structure and ground state.", "r²SCAN puts the magnetic metals Cr, Fe and Co too low in energy beside many of their compounds, so one that has been made can seem unstable, most of all where that element is among its competing phases.", "r²SCAN can give a metal moments that are too large, or that the real one lacks, and can choose the wrong order."], "values": {"plasma_frequency_eV": 3.11, "rms_fermi_velocity_1e5_m_per_s": 4.67, "resistivity_times_mean_free_path_1e-16_ohm_m2": 27.3, "lowest_plasma_frequency_eV": 2.85, "highest_plasma_frequency_eV": 3.39, "resistivity_times_mean_free_path_along_best_axis_1e-16_ohm_m2": 24.3, "resistivity_times_mean_free_path_along_worst_axis_1e-16_ohm_m2": 30.8, "spin_polarisation_of_current_percent": 88}, "structure": {"cell": {"a": 7.494, "b": 4.353, "c": 6.798, "beta": 114.37}, "sites": [["Hf", "4i", 0.2759, 0, 0.8455], ["Co", "2a", 0, 0, 0], ["Co", "4i", 0.4446, 0, 0.3015], ["Zn", "4i", 0.1467, 0, 0.401]], "relaxed_in": "r²SCAN", "starting_structure": "a calculated one from the Alexandria database"}, "ground_state": {"method": "r²SCAN", "program": "dft", "energy_above_hull_meV_per_atom": 28, "magnetic_order": "ferromagnetic"}, "notes_on_the_results": {"notes": ["The plasma frequency is 3.39 eV at 10° from [101], 3.06 at 4° from [10−1] and 2.85 along b, with a root mean square of 3.11.", "The resistivity times λ is 24.3 × 10⁻¹⁶ Ω m² at 4° from [101], 27.6 at 10° from [10−1] and 30.8 along b, with a harmonic mean of 27.3.", "The mean plasma frequency is 3.01 eV for the majority spin and 0.77 eV for the minority spin, which add in squares. In these sums the two spins have 0.17 and 0.07 states per eV and atom, with root-mean-square velocities of 5.39 and 2.12 × 10⁵ m/s. With one relaxation time, the current's spin polarisation is 88%, in favour of the majority spin."]}, "run_times": {"this_property": ["r²SCAN single point with band energies, 3 runs (7 atoms, 900 k-points, spin-polarised): from 30 s (bands at 204 k-points) to 78 s (bands at 320 k-points) on 16 vCPUs (Intel Xeon), summing to 2.6 min.", "BoltzTraP2, band interpolation and Boltzmann transport, 2 runs (7 atoms, 7 bands): 5 s (204 irreducible k-points) and 6 s (544 irreducible k-points) on 4 vCPUs (AMD EPYC).", "Together these used 42 vCPU-minutes."]}}